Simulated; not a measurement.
{"formula": "EuZr4S8", "space_group": "R-3m", "property": "band gap", "method": {"name": "HSE06, without phonons or spin–orbit coupling", "program": "dft", "known_error": "In our tests HSE06 left no gap in two magnets that are measured to have one of about 1 eV or more."}, "notes": ["The calculation keeps the crystal's symmetry, so it could miss a gap that needs orbitals or charges to order, or atoms to pair.", "The remaining notes are on the crystal's structure and ground state.", "r²SCAN puts Eu's filled 4f levels too high, which narrows the gap of a compound of divalent Eu or closes it, and its volume can be 5% too small.", "r²SCAN can choose the wrong magnetic order in a metal."], "caution": "The crystal's structure or ground state is in some doubt; see the notes after the results.", "structure": {"cell": {"a": 7.314, "c": 20.453}, "sites": [["Eu", "3a", 0, 0, 0], ["Zr", "3b", 0, 0, 0.5], ["Zr", "9d", 0.5, 0, 0.5], ["S", "6c", 0, 0, 0.238], ["S", "18h", 0.165, 0.835, 0.5739]], "relaxed_in": "r²SCAN", "starting_structure": "a guess, made by putting other elements into another crystal's structure, and relaxing or resizing it with learned potentials"}, "values": {"band_gap_eV": 0.0}, "ground_state": {"method": "r²SCAN", "program": "dft", "energy_above_hull_meV_per_atom": 0, "band_gap_eV": 0.0, "magnetic_order": "ferromagnetic", "kind_of_order_is_decided_in_this_method": false}, "notes_on_the_results": {"notes": ["Neither spin has a gap at the Fermi level in HSE06.", "The remaining notes are on the crystal's structure and ground state.", "The magnetic order is undecided, since the lowest states are too close to rank with confidence."]}, "run_times": {"this_property": ["HSE06 single point with band energies (13 atoms, 48 k-points, bands at 11 k-points, spin-polarised): 69 s on 16 vCPUs (AMD EPYC).", "HSE06 single point with band energies (13 atoms, 48 k-points, bands at 11 k-points, spin-polarised): 2.0 min on 32 vCPUs (Intel Xeon).", "PBEsol+U single point, 2 runs (13 atoms, 8 k-points, spin-polarised): 10 to 11 s each on 4 vCPUs (Intel Xeon).", "PBEsol+U search for the lowest filling of the orbitals (13 atoms, 8 k-points, spin-polarised, light settings): 26 s on 4 vCPUs (Intel Xeon).", "Together these used 84 vCPU-minutes."]}}